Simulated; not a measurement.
{"material": "AlN with As on 4.17% of the anion sites, stress-free", "series": ["AlN with n As on anion sites, in a cell of 48 formula units, stress-free: the number n changes", "Wurtzites with 2 As on anion sites, in a cell of 48 formula units, stress-free: the host changes"], "method": "Plane-wave PAW DFT in our DFT code, with static nuclei, in a neutral periodic cell of 48 formula units, Al48N46As2. Structures were searched with the learned potential PET-MAD, which also proposed the steps, and relaxed on r²SCAN+rVV10's forces at the k-point (¼, ¼, ¼). Values in r²SCAN, PBEsol and LDA are each relaxed again in that functional, on its own lattice, and HSE06's are single points on the r²SCAN+rVV10 structures. Energies, gaps and charges are taken on four k-points that include Γ, after a search for lower electronic states, which also tries spin in the main method, and in the others if the gap is narrow. A gap is between the last filled and the first empty level there, a defect's included. The smooth cutoff is centred at 570 eV, or 510 eV in HSE06. The cell's size and c/a are free, and it keeps its hexagonal or cubic shape. Coordinations are Hoppe's effective ones, with their weighted bond lengths. PET-MAD tried each compensating vacancy or guest anion on each site in turn, separately in each stress-free phase. The layered structure is the wurtzite's own cell, relaxed with each column's mean buckling held at zero, so it needn't be a minimum. Two cells' levels are lined up by the mean electrostatic potential at their N atoms. There is no vibrational, surface or interface energy.", "known_errors": ["The checks against measurements give mean differences, for r²SCAN+rVV10 unless another method is named. Our marks were set beforehand. A value's is in brackets, and changes between compositions or stresses have to be within 50% of their size, with 80% going the right way.", "The lattice constant a, against AlScN and GaScN films: 0.8% off on 13 values (mark 1%); the changes are 31% off; 9 of 9 go the right way. This met our marks.", "The ratio c/a, against AlScN, AlBN, GaScN and ZnMgO films: 0.9% off on 20 values (mark 1.5%); the changes are 33% off; 12 of 12 go the right way. This met our marks.", "The HSE06 gap, against AlScN, AlBN, AlYN and ZnMgO films: 12% off on 13 values (mark 10%); the changes are 39% off; 7 of 8 go the right way. This missed our marks.", "The dopant's share past which rock salt is lower than wurtzite, against where it first appears in films: 33% off on 4 values (mark 25%). This missed our marks. It's 49% against 35 to 40% in AlScN, 37% against 58% in ZnMgO, and 19% against 30% in AlCrN.", "Other dopants weren't checked, nor the effects of vacancies or strain.", "VASP's r²SCAN+rVV10 differs by 1% on 7 energies (of 339 meV per formula unit on average).", "In undoped crystals, on 33 energies (of 350 meV per formula unit on average), the differences from the RPA are 3% for r²SCAN+rVV10, 5% for r²SCAN, 9% for PBEsol, 6% for LDA and 4% for HSE06.", "A doped cell's stress-free phases are searched twice, the second time harder. So a lower form may remain.", "Another quasi-random arrangement of the dopants changed 36 energies between phases by 5% on average, and 27 meV per formula unit at most."], "energy_over_the_wurtzite_phase_meV_per_formula_unit": {"layered hexagonal (held flat)": {"r²SCAN+rVV10": 290.0, "r²SCAN": 299.4, "PBEsol": 251.5, "LDA": 249.9, "HSE06": 288.0, "methods_agree_on_the_sign": "yes"}, "rock salt": {"r²SCAN+rVV10": 430.9, "r²SCAN": 470.8, "PBEsol": 329.5, "LDA": 320.5, "HSE06": 421.9, "methods_agree_on_the_sign": "yes"}, "zinc blende": {"r²SCAN+rVV10": 55.4, "r²SCAN": 55.7, "PBEsol": 51.6, "LDA": 52.0, "HSE06": 58.6, "methods_agree_on_the_sign": "yes"}}, "lowest_of_these": {"r²SCAN+rVV10": "wurtzite", "r²SCAN": "wurtzite", "PBEsol": "wurtzite", "LDA": "wurtzite", "HSE06": "wurtzite"}, "changes": {"from": "AlN, stress-free", "the layered hexagonal (held flat) phase's energy over the wurtzite phase's, in meV per formula unit": {"r²SCAN+rVV10": 72.6, "r²SCAN": 72.0, "PBEsol": 66.8, "LDA": 68.7, "HSE06": 72.1, "methods_agree_on_the_sign": "yes"}, "the rock salt phase's energy over the wurtzite phase's, in meV per formula unit": {"r²SCAN+rVV10": 130.0, "r²SCAN": 128.6, "PBEsol": 120.8, "LDA": 126.5, "HSE06": 131.5, "methods_agree_on_the_sign": "yes"}, "the zinc blende phase's energy over the wurtzite phase's, in meV per formula unit": {"r²SCAN+rVV10": 7.5, "r²SCAN": 7.4, "PBEsol": 7.1, "LDA": 6.9, "HSE06": 6.3, "methods_agree_on_the_sign": "yes"}, "the wurtzite phase's gap, in eV": {"r²SCAN+rVV10": -1.1, "r²SCAN": -1.1, "PBEsol": -1.05, "LDA": -1.12, "HSE06": -1.25, "methods_agree_on_the_sign": "yes"}, "the wurtzite phase's last filled and first empty levels, in eV": {"HSE06": [1.09, -0.16]}}, "phases": {"wurtzite": {"search": "PET-MAD relaxed 171 starts, of which 171 kept this phase, and r²SCAN+rVV10 refined 4.", "r²SCAN+rVV10": {"a_A": 3.14, "c_A": 5.027, "c_over_a": 1.601, "mean_u": 0.3822, "least_and_most_buckling_of_a_column_A": [0.14, 0.66], "volume_per_cation_site_A3": 21.47, "by_element": {"Al": {"coordination": 3.9, "bond_A": 1.901, "bader_charge_e": 2.49}, "N": {"coordination": 4.0, "bond_A": 1.898, "bader_charge_e": -2.5}, "As": {"coordination": 4.5, "bond_A": 2.312, "bader_charge_e": -2.32}}}, "r²SCAN": {"a_A": 3.144, "c_A": 5.033}, "PBEsol": {"a_A": 3.149, "c_A": 5.038}, "LDA": {"a_A": 3.124, "c_A": 4.998}, "gap_eV": {"r²SCAN+rVV10": 3.79, "r²SCAN": 3.8, "PBEsol": 3.06, "LDA": 3.3, "HSE06": 4.38}, "lowest_sites_found": [{"what": "As", "bonded_sites": ["Al", "Al", "Al", "Al"]}, {"what": "As", "bonded_sites": ["Al", "Al", "Al", "Al"]}]}, "layered hexagonal (held flat)": {"r²SCAN+rVV10": {"a_A": 3.362, "c_A": 4.123, "c_over_a": 1.226, "mean_u": 0.5, "least_and_most_buckling_of_a_column_A": [0.0, 0.0], "volume_per_cation_site_A3": 20.18, "by_element": {"Al": {"coordination": 4.6, "bond_A": 1.958, "bader_charge_e": 2.52}, "N": {"coordination": 4.7, "bond_A": 1.954, "bader_charge_e": -2.52}, "As": {"coordination": 4.8, "bond_A": 2.332, "bader_charge_e": -2.35}}}, "r²SCAN": {"a_A": 3.366, "c_A": 4.129}, "PBEsol": {"a_A": 3.374, "c_A": 4.128}, "LDA": {"a_A": 3.348, "c_A": 4.088}, "gap_eV": {"r²SCAN+rVV10": 2.76, "r²SCAN": 2.79, "PBEsol": 2.24, "LDA": 2.3, "HSE06": 3.34}, "last_filled_and_first_empty_levels'_shifts_from_the_wurtzite_phase_eV": {"HSE06": [0.13, -0.91]}}, "rock salt": {"search": "PET-MAD relaxed 171 starts, of which 171 kept this phase, and r²SCAN+rVV10 refined 7.", "r²SCAN+rVV10": {"a_A": 4.101, "volume_per_cation_site_A3": 17.25, "by_element": {"Al": {"coordination": 5.7, "bond_A": 2.034, "bader_charge_e": 2.53}, "N": {"coordination": 5.8, "bond_A": 2.029, "bader_charge_e": -2.54}, "As": {"coordination": 6.0, "bond_A": 2.268, "bader_charge_e": -2.42}}}, "r²SCAN": {"a_A": 4.107}, "PBEsol": {"a_A": 4.112}, "LDA": {"a_A": 4.076}, "gap_eV": {"r²SCAN+rVV10": 2.82, "r²SCAN": 2.78, "PBEsol": 2.14, "LDA": 2.23, "HSE06": 3.24}, "last_filled_and_first_empty_levels'_shifts_from_the_wurtzite_phase_eV": {"HSE06": [1.41, 0.27]}, "lowest_sites_found": [{"what": "As", "bonded_sites": ["Al", "Al", "Al", "Al", "Al", "Al"]}, {"what": "As", "bonded_sites": ["Al", "Al", "Al", "Al", "Al", "Al"]}]}, "zinc blende": {"search": "PET-MAD relaxed 171 starts, of which 171 kept this phase, and r²SCAN+rVV10 refined 4.", "r²SCAN+rVV10": {"a_A": 4.416, "volume_per_cation_site_A3": 21.53, "by_element": {"Al": {"coordination": 3.9, "bond_A": 1.903, "bader_charge_e": 2.48}, "N": {"coordination": 4.0, "bond_A": 1.9, "bader_charge_e": -2.49}, "As": {"coordination": 4.0, "bond_A": 2.254, "bader_charge_e": -2.28}}}, "r²SCAN": {"a_A": 4.421}, "PBEsol": {"a_A": 4.426}, "LDA": {"a_A": 4.392}, "gap_eV": {"r²SCAN+rVV10": 2.59, "r²SCAN": 2.63, "PBEsol": 1.95, "LDA": 1.96, "HSE06": 3.1}, "last_filled_and_first_empty_levels'_shifts_from_the_wurtzite_phase_eV": {"HSE06": [-0.02, -1.31]}, "lowest_sites_found": [{"what": "As", "bonded_sites": ["Al", "Al", "Al", "Al"]}, {"what": "As", "bonded_sites": ["Al", "Al", "Al", "Al"]}]}}, "r²SCAN+rVV10_structure_of_the_wurtzite_phase": {"cell_A": [[9.421, 0.0, 0.0], [0.0, 10.879, 0.0], [0.0, 0.0, 10.053]], "fractional_positions": {"Al": "0.0016 0.9998 0.0022; 0.1667 0.2484 0.0021; 0.9993 0.1667 0.2516; 0.1667 0.4130 0.2519; 0.0016 0.9998 0.5022; 0.1667 0.2484 0.5021; 0.9993 0.1667 0.7516; 0.1667 0.4130 0.7519; 0.0022 0.4994 0.0020; 0.1667 0.7499 0.0016; 0.0050 0.6617 0.2523; 0.1666 0.9166 0.2525; 0.0022 0.4994 0.5020; 0.1667 0.7499 0.5017; 0.0050 0.6617 0.7523; 0.1666 0.9166 0.7525; 0.3317 0.9997 0.0022; 0.4983 0.2538 0.0021; 0.3340 0.1667 0.2516; 0.4963 0.4234 0.2520; 0.3317 0.9997 0.5022; 0.4983 0.2538 0.5021; 0.3340 0.1667 0.7516; 0.4963 0.4234 0.7520; 0.3311 0.4994 0.0020; 0.4978 0.7468 0.0020; 0.3283 0.6617 0.2523; 0.4711 0.9004 0.2544; 0.3311 0.4994 0.5020; 0.4978 0.7468 0.5020; 0.3283 0.6617 0.7523; 0.4711 0.9004 0.7544; 0.6667 0.0005 0.9463; 0.8351 0.2538 0.0021; 0.6667 0.1996 0.2545; 0.8370 0.4234 0.2520; 0.6667 0.0005 0.4463; 0.8351 0.2538 0.5021; 0.6667 0.1996 0.7545; 0.8370 0.4234 0.7520; 0.6667 0.5012 0.0017; 0.8356 0.7468 0.0020; 0.6667 0.6669 0.2519; 0.8622 0.9004 0.2544; 0.6667 0.5012 0.5017; 0.8356 0.7468 0.5020; 0.6667 0.6669 0.7519; 0.8622 0.9004 0.7544", "N": "0.0078 0.0004 0.1910; 0.1667 0.2481 0.1924; 0.9989 0.1663 0.4425; 0.1667 0.4143 0.4422; 0.0078 0.0004 0.6910; 0.1667 0.2481 0.6924; 0.9989 0.1663 0.9425; 0.1667 0.4143 0.9422; 0.0046 0.4990 0.1917; 0.1666 0.7502 0.1926; 0.0026 0.6646 0.4420; 0.1667 0.9159 0.4418; 0.0046 0.4990 0.6917; 0.1666 0.7502 0.6926; 0.0026 0.6646 0.9420; 0.1667 0.9159 0.9418; 0.3255 0.0004 0.1910; 0.4935 0.2603 0.1914; 0.3344 0.1663 0.4425; 0.4988 0.4203 0.4420; 0.3255 0.0004 0.6910; 0.4935 0.2603 0.6914; 0.3344 0.1663 0.9425; 0.4988 0.4203 0.9420; 0.3288 0.4991 0.1917; 0.4938 0.7399 0.1914; 0.3308 0.6646 0.4420; 0.4893 0.9101 0.4387; 0.3288 0.4991 0.6917; 0.4938 0.7399 0.6914; 0.3308 0.6646 0.9420; 0.4893 0.9101 0.9387; 0.8398 0.2603 0.1913; 0.6667 0.1795 0.4388; 0.8345 0.4203 0.4420; 0.8398 0.2603 0.6913; 0.6667 0.1795 0.9388; 0.8345 0.4203 0.9420; 0.6667 0.5009 0.1926; 0.8395 0.7398 0.1913; 0.6667 0.6677 0.4424; 0.8440 0.9101 0.4386; 0.6667 0.5009 0.6926; 0.8395 0.7398 0.6913; 0.6667 0.6677 0.9424; 0.8440 0.9101 0.9386", "As": "0.6667 0.0015 0.1820; 0.6667 0.0015 0.6820"}}, "run_times": ["one phase's search with PET-MAD, and its r²SCAN+rVV10 relaxations in our DFT code, 6 runs (96 atoms): 374 to 1,216 s each on 8 vCPUs (AMD EPYC 9755, Intel Xeon).", "one route's r²SCAN+rVV10 relaxations and elastic bands in our DFT code, with starts and steps from PET-MAD (96 atoms): 650 s on 8 vCPUs (AMD EPYC 9755).", "r²SCAN+rVV10 single points in our DFT code, with a search for lower electronic states and Bader charges (96 atoms): 546 s on 8 vCPUs (AMD EPYC 9755).", "the phases, bands and saddle relaxed again in r²SCAN, in our DFT code, with steps from PET-MAD (96 atoms): 424 s on 8 vCPUs (AMD EPYC 9755).", "r²SCAN single points in our DFT code, with a search for lower electronic states (96 atoms): 78 s on 8 vCPUs (AMD EPYC 9755).", "the phases, bands and saddle relaxed again in PBEsol, in our DFT code, with steps from PET-MAD (96 atoms): 334 s on 8 vCPUs (AMD EPYC 9755).", "PBEsol single points in our DFT code, with a search for lower electronic states (96 atoms): 73 s on 8 vCPUs (AMD EPYC 9755).", "the phases, bands and saddle relaxed again in LDA, in our DFT code, with steps from PET-MAD (96 atoms): 354 s on 8 vCPUs (AMD EPYC 9755).", "LDA single points in our DFT code, with a search for lower electronic states (96 atoms): 66 s on 8 vCPUs (AMD EPYC 9755).", "HSE06 single points in our DFT code, with a search for lower electronic states (96 atoms): 31 s on one H100."]}